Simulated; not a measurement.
{"formula": "Au2HfAl", "space_group": "Fm-3m", "property": "surface energy and work function", "of": {"face": "(1 1 1)", "termination": "half a plane of Al, with Au at 0.95 Å beneath it as cut"}, "method": {"name": "r²SCAN on a slab", "program": "dft"}, "notes": ["The cut leaves half of one plane on each side, and a face that ends in a whole plane can have very different values.", "The cut breaks 21.4 Au–Al (2.85 Å), 16.0 Au–Au (3.29 Å), 16.0 Hf–Al (3.29 Å) and 10.7 Au–Hf (2.85 Å) bonds per nm², for the two new faces together.", "The slab is bare and stoichiometric. A learned potential (PET-OMat) chose its cut and starting positions, from which r²SCAN relaxed it.", "The values leave out spin–orbit coupling."], "caution": "Some of these results are doubtful; see the notes after them.", "structure": {"cell": {"a": 6.573}, "sites": [["Au", "8c", 0.25, 0.25, 0.25], ["Hf", "4a", 0, 0, 0], ["Al", "4b", 0.5, 0.5, 0.5]], "relaxed_in": "r²SCAN", "starting_structure": "a calculated one from the Materials Project", "slab": {"atoms": 32, "thickness_A": 15.2, "surface_cell": {"a": 4.65, "b": 8.05, "gamma": 90.0}}}, "values": {"surface_energy_J_per_m2": null, "work_function_eV": null}, "ground_state": {"method": "r²SCAN", "program": "dft", "energy_above_hull_meV_per_atom": 51, "magnetic_order": "none"}, "notes_on_the_results": {"notes": ["More than 3.5 Å below the face, neighbouring atoms move 0.6 Å against each other as the slab relaxes, so it may no longer be a piece of this crystal. So its figures are unreliable, and none is given as a value."], "on_the_method": {"known_error": "None applies, since it gives no value."}}, "run_times": {"this_property": ["The learned potential PET-OMat, first guess at the structure, which DFT may not use (4 atoms): 7 s on 4 vCPUs (AMD EPYC).", "The learned potential PET-OMat, screening and relaxations of candidate slabs, 4 runs (at most 112 atoms): from 26 s (1 face) to 2.1 min (8 faces) on 16 vCPUs (AMD EPYC), summing to 3.9 min.", "r²SCAN relaxation in a fixed cell, 5 runs (cell with vacuum): from 18 s (16 atoms, 64 k-points, 6 steps) to 53 s (32 atoms, 40 k-points, 6 steps) on 16 vCPUs (AMD EPYC), summing to 2.9 min.", "r²SCAN single point, 6 runs: from 11 s (16 atoms, 144 k-points, cell with vacuum) to 48 s (32 atoms, 84 k-points, cell with vacuum) on 16 vCPUs (AMD EPYC), summing to 3.0 min.", "r²SCAN single point, 3 runs (4 atoms): from 32 s (2,592 k-points) to 52 s (3,024 k-points) on 4 vCPUs (AMD EPYC), summing to 2.0 min.", "Together these used 2.8 vCPU-hours.", "These runs were for 5 cuts of its faces together."]}}